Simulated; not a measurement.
{"formula": "KTl2Pa3S8", "space_group": "R3m", "property": "band gap", "method": {"name": "HSE06, without phonons or spin–orbit coupling", "program": "dft", "known_error": "We have no test on such magnets, and in our tests on four magnetic dioxides of actinides HSE06 missed the measured gap by 0.3 eV on average."}, "notes": ["Spin–orbit coupling, which is left out, may narrow or close this gap.", "In our tests on 202 insulators with thallium, it took 0.15 eV off the gap in the median, and up to 1.0.", "HSE06 with spin–orbit coupling isn't set up here for magnets.", "Coordinates of k are in the reciprocal axes of the conventional cell.", "The remaining notes are on the crystal's structure and ground state.", "Few compounds of Pa have been made, so a missing competing phase is likelier than usual.", "A partly filled 5f shell has several states in r²SCAN, and a calculation can end in one that is up to 0.1 eV per atom above the lowest, with another gap and another ranking of the magnetic orders.", "r²SCAN+rVV10 can give a metal moments that are too large, or that the real one lacks, and can choose the wrong order."], "caution": "The crystal's structure or ground state is in some doubt; see the notes after the results.", "structure": {"cell": {"a": 8.152, "c": 22.858}, "sites": [["K", "3a", 0, 0, 0], ["Tl", "3a", 0, 0, 0.2617], ["Tl", "3a", 0, 0, 0.6369], ["Pa", "9b", 0.1668, 0.8332, 0.4679], ["S", "3a", 0, 0, 0.4064], ["S", "3a", 0, 0, 0.8644], ["S", "9b", 0.1517, 0.8483, 0.7385], ["S", "9b", 0.1807, 0.8193, 0.1979]], "relaxed_in": "r²SCAN+rVV10", "starting_structure": "a calculated one from the Alexandria database"}, "values": {"band_gap_eV": 0.3, "gap_type": "direct", "valence_top_at": "zone-boundary point k = (0, 0.5, 1)", "conduction_bottom_at": "zone-boundary point k = (0, 0.5, 1)", "least_direct_gap_eV": 0.3, "band_gap_with_spin_orbit_eV": null, "sizes_of_the_largest_moments_within_atomic_spheres_μB": {"Pa": 0.89}}, "ground_state": {"method": "r²SCAN+rVV10", "program": "dft", "energy_above_hull_meV_per_atom": 118, "band_gap_eV": 0.0, "band_gap_with_spin_orbit_eV": 0.0, "magnetic_order": "ferromagnetic", "kind_of_order_is_decided_in_this_method": false}, "notes_on_the_results": {"notes": ["Both edges belong to the majority spin.", "The conduction bands are as low at the zone-boundary point k = (0.5, 0, 0.5), to within 0.01 eV.", "HSE06 was started in more than one way, since it can stay in whichever state of an open shell it begins with.", "The run that is given began from a filling of the orbitals that a search in PBEsol+U had found, with a U on the d or f orbitals in its semilocal first stage alone.", "It ends 3.9 meV per atom below the state that HSE06 reaches from r²SCAN+rVV10's moments alone, on the same structure.", "The remaining notes are on the crystal's structure and ground state.", "The ground state's moments on protactinium are the spins alone, without the orbital moments that spin–orbit coupling brings. The real moments on protactinium, and their order, may be quite different, or they may vanish.", "The magnetic order is undecided, since an order that lay near or below parallel spins in rougher runs has no final run on this structure.", "A distortion to a lower symmetry strains the crystal by up to 1.8% and shifts atoms by up to 0.05 Å, which is averaged out in the structure that is given.", "The ground state's Fermi level lies about 0.3 eV above a gap of about 1.4 eV, with 2 electrons between them for every 14 atoms. r²SCAN puts the filled 5f levels of protactinium too high and the empty ones too low, which can close a gap, and then makes its magnetic order unreliable.", "Spin–orbit coupling takes the ground state's density of states at the Fermi level from 0.24 to 0.35 per eV per atom."]}, "run_times": {"this_property": ["HSE06 single point with band energies, 2 runs (14 atoms, 36 k-points, spin-polarised): 28 min (bands at 6 k-points) and 49 min (bands at 8 k-points) on 16 vCPUs (Intel Xeon).", "HSE06 single point with band energies (14 atoms, 36 k-points, bands at 6 k-points, spin-polarised): 32 min on 32 vCPUs (Intel Xeon).", "PBEsol+U single point, 2 runs (14 atoms, 6 k-points, spin-polarised): 32 to 65 s each on 4 vCPUs (Intel Xeon).", "PBEsol+U search for the lowest filling of the orbitals (14 atoms, 6 k-points, spin-polarised, light settings): 74 s on 4 vCPUs (Intel Xeon).", "Together these used 38 vCPU-hours."]}}